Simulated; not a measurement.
{"formula": "Co3Zn", "space_group": "P4/mmm", "property": "magnetic moments under pressure", "method": {"name": "r²SCAN, from cells of slightly less and more volume with the shape and atoms relaxed, at 0 K", "program": "dft", "known_error": "In our tests of r²SCAN on three strongly magnetic metals, the net moment's fall with pressure was within 12% of the measured one in two of them, but three times too small in YFe₂, and in 29 crystals whose d ln m/d ln V was 1 or more, another meta-GGA found no magnetic order in half, and typically differed by a factor of two in the rest."}, "notes": ["The remaining notes are on the crystal's structure and ground state.", "r²SCAN puts the magnetic metals Cr, Fe and Co too low in energy beside many of their compounds, so one that has been made can seem unstable, most of all where that element is among its competing phases.", "r²SCAN can give a metal moments that are too large, or that the real one lacks, and can choose the wrong order."], "structure": {"cell": {"a": 2.545, "c": 7.058}, "sites": [["Co", "1a", 0, 0, 0], ["Co", "2h", 0.5, 0.5, 0.2371], ["Zn", "1b", 0, 0, 0.5]], "relaxed_in": "r²SCAN", "starting_structure": "a calculated one from the Alexandria database"}, "values": {"log_moment_slope_with_log_volume": 0.47, "hydrostatic_bulk_modulus_GPa": 176}, "ground_state": {"method": "r²SCAN", "program": "dft", "energy_above_hull_meV_per_atom": 41, "magnetic_order": "ferromagnetic"}, "notes_on_the_results": {"notes": ["With 2% less and more volume (steps of 0.02 in ln V), and the shape and atoms relaxed, in the same magnetic order, the pressure changes by +3.69 and −3.37 GPa, which is a bulk modulus of 176 GPa. Each 1% of volume changes a by 0.32% and c by 0.36%.", "The integral of the spin density's size, which is 1.51 μB per atom, changes by −0.97% when squeezed and by +0.92% when stretched, so d ln m/d ln V is 0.47. The net moment changes by −0.041 and +0.037 μB per formula unit."]}, "run_times": {"this_property": ["r²SCAN relaxation in a fixed cell, 5 runs (4 atoms, 4,732 k-points, spin-polarised): from 23 s (1 step) to 34 s (3 steps) on 16 vCPUs (Intel Xeon), summing to 2.2 min."]}}